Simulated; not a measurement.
{"formula": "Sr3SnO", "space_group": "Pm-3m", "property": "point defect", "of": {"defect": "interstitial Sn"}, "method": {"name": "r²SCAN+rVV10 supercell at one k-point, searched from several starting structures in PBEsol, corrected for its size, and set against HSE06's band edges", "program": "VASP 6.6.1, with our DFT code for the band edges and the permittivity, and pydefect 0.10.1 for the correction", "known_error": "This sort of defect wasn't checked systematically, but donors' levels deeper than 0.1 eV were 0.4 eV from measured ones on average, and anion vacancies' 0.6 eV; formation energies were 0.5 eV off for Schottky and Frenkel pairs, nearly all in halides, and a like calculation of neutral oxygen vacancies was 0.8 eV off; those tests had no host whose gap r²SCAN closes."}, "notes": ["O₂ is taken as no richer than at 1000 K and 1 bar, and all else is at 0 K.", "The values leave out spin–orbit coupling."], "caution": "Some of these results are doubtful; see the notes after them.", "structure": {"cell": {"a": 5.121}, "sites": [["Sr", "3c", 0, 0.5, 0.5], ["Sn", "1a", 0, 0, 0], ["O", "1b", 0.5, 0.5, 0.5]], "relaxed_in": "r²SCAN+rVV10", "starting_structure": "a calculated one from the Materials Project"}, "values": {"host_band_gap_eV": 0.16, "stable_charges": [0, -1, -2], "further_charges_may_be_stable": true, "transition_levels": [{"charges": "0/-1", "above_valence_band_eV": null, "below_conduction_band_eV": null}, {"charges": "-1/-2", "above_valence_band_eV": 0.15, "below_conduction_band_eV": 0.01}], "formation_energy_with_fermi_level_at_valence_band_top_eV": {"0": null, "-1": 3.25, "-2": 3.4}, "formation_energy_with_fermi_level_in_mid_gap_eV": 3.17, "growth_for_these_energies": {"favours_the_defect": "most", "chemical_potentials_from_elements_at_0_K_eV": {"Sn": -0.64}, "in_equilibrium_with": ["solid SrO from the Materials Project", "solid SrSn from the Materials Project"]}, "opposite_growth": {"chemical_potentials_from_elements_at_0_K_eV": {"Sn": -2.63}, "in_equilibrium_with": ["elemental Sr", "solid SrO from the Materials Project"], "adds_to_formation_energy_eV": 1.99}, "unpaired_electrons": {"-1": 1, "-2": 0}}, "ground_state": {"method": "r²SCAN+rVV10", "program": "our DFT code", "energy_above_hull_meV_per_atom": 0, "magnetic_order": "none"}, "notes_on_the_results": {"notes": ["Charges from +4 to −2 were calculated, in a supercell of 50 atoms whose images lie 11.5 Å apart. There, at one mean-value k-point, away from Γ, VASP relaxed 42 defect structures with PBEsol, and then, with r²SCAN+rVV10, the best at each charge that the defect held. A relaxation stops, often at its first step in the second functional, once it is predicted to gain under 4 meV more in the first or 8 meV in the second, and that gain is counted. One that runs out of steps may have up to 50 meV left. The size correction (after Kumagai and Oba) uses a static permittivity of 47, from our DFT code's perturbation theory with r²SCAN. That functional gives this crystal next to no gap, so the permittivity is a rough one, from a coarse k-mesh that avoids the points of high symmetry.", "Aligned by the mean electrostatic potential, HSE06's valence-band top lies 0.12 eV below r²SCAN+rVV10's, and its conduction-band bottom 0.04 eV above r²SCAN+rVV10's, whose gap is 0.00 eV with the supercell's settings. Since its bands meet or nearly do, r²SCAN+rVV10's edges needn't be the same states as HSE06's, so whatever rests on them is rough. Unless it is said below, a deep level stays put while those edges move, so its depth changes by that edge's shift.", "The level (0/−1) isn't given: a further hole may well be held like the one before it, but this method can't show how deeply. It isn't known whether the defect can turn positive.", "At a charge of −1, with one unpaired electron and 54% of the atoms' spin on two Sn, it has 1 Sn at 2.63 Å and 4 Sr at 3.07 to 3.16 Å, and one Sn atom has moved 1.3 Å away from it. At a charge of −2, it has 1 Sn at 2.67 Å and 4 Sr at 3.10 Å, and one Sn atom has moved 1.3 Å away from it.", "From its element at 0 K, whatever else that would form, it costs 0.64 eV less.", "That near the conduction-band bottom, and at so high a charge, (−1/−2) may not lie in the gap at all, given the error of the correction for the cell's size.", "These further numbers aren't settled. By r²SCAN+rVV10's own states, at +4, +3, +2, +1, 0, −1 and −2, (0/−1) lies 0.35 eV inside the valence band. A carrier in a wide orbital is counted from its band edge there, and moves with it from r²SCAN to HSE06. The energy of so spread a hole depends on the cell. At its one k-point, the perfect crystal's highest filled level lies 0.61 eV below the valence-band top.", "These numbers aren't settled, and are only for information. With the Fermi level at the valence-band top, the formation energy came out at 3.25 eV or less at a charge of 0. A bound isn't a run's energy, but that of the next charge with a weakly bound carrier added.", "With the Fermi level at the valence-band top, the formation energy is 6.21 eV at a charge of +4, 5.42 eV at +3, 4.50 eV at +2 and 3.85 eV at +1. By these runs those charges are never stable, and in a larger cell the defect may not keep them.", "The level (−1/−2) lies inside r²SCAN's own conduction band, and would leave the gap if it moved with that edge to HSE06's. Each charge's spin was chosen in PBEsol, at a k-point that splits degenerate levels, so a higher one may be the true one. Only its likeliest places were calculated, so a lower one may have been missed. Only the nearest neighbours are listed, so longer bonds may be left out.", "The remaining notes are on the crystal's structure and ground state.", "The ground state's bands, in r²SCAN+rVV10, touch or overlap only slightly, and that functional can close a real gap."]}, "run_times": {"this_property": ["Our DFT code, r²SCAN single point, 2 runs (5 atoms): 6 s (5×5×5 k-mesh) and 9 s (686 k-points) on 4 vCPUs (AMD EPYC).", "Our DFT code, r²SCAN single point with band energies, 4 runs (5 atoms): from 5 s (128 k-points, bands at 4 k-points) to 22 s (500 k-points, bands at 204 k-points) on 4 vCPUs (AMD EPYC), summing to 47 s.", "Our DFT code, HSE06 single point (5 atoms, 108 k-points): 8 s on 16 vCPUs (AMD EPYC).", "Our DFT code, HSE06 single point with band energies, 3 runs (5 atoms, 108 k-points, bands at 2 k-points): 16 to 23 s each on 16 vCPUs (AMD EPYC), summing to 59 s.", "Our DFT code, r²SCAN DFPT permittivity and Born charges with their ground state (5 atoms, 54 k-points): 31 s on 4 vCPUs (AMD EPYC).", "Our DFT code, r²SCAN DFPT Γ-point phonons with their ground state (5 atoms, 54 k-points): 1.8 min on 4 vCPUs (AMD EPYC).", "pydefect, finite-size charge corrections, 50 runs: 1 to 4 s each on 4 vCPUs, summing to 1.8 min.", "Its runs, timed or not, include those on the perfect crystal, and any on an element, but not those behind its hull of competing phases."]}}